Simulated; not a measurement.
{"step": "CH3CH2OH* → CH3CH2O* + H*", "covered_by": "CO*, 10 in the cell, or 9.8 a nm²", "face": "Ru(0001)", "about": "Part of a network of reactions for the thermal atomic layer deposition of Ru on itself. The slab was cut from the crystal at rev-vdW-DF2's lattice (a = 2.711, c = 4.276 Å), and is 6.4 Å thick, with its lowest 50% of atoms held. In rev-vdW-DF2's tests of this slab with Cl, CO and an adatom, a finer k-mesh than the energies' moved an energy of adsorption by up to 0.01 eV (0.5%), a wider cell (where the site was the same) by 0.01 eV (0.6%), and more held layers by 0.07 eV (3.3%), where the percentages are of those energies' mean size.", "method": "Plane-wave PAW DFT in our DFT code. rev-vdW-DF2 made the structures and vibrations, from starts that learned potentials proposed, and r²SCAN+rVV10, optB88-vdW and RPBE are single points on those structures. optB88-vdW is close kin to rev-vdW-DF2, so their agreement shows little. RPBE has no dispersion, so it binds large fragments too weakly, to the slab and to each other. A star marks what is adsorbed. Energies are electronic, with no zero-point energy unless they say so. PET-MAD ran with D3 dispersion. The slab is Ru64, with its lowest 32 atoms held, in a cell of 1.02 nm² by 25 Å, with a dipole correction. Its k-mesh is 2×2 shifted for structures and 3×3 shifted for energies, which are extrapolated from a Gaussian smearing of 0.2 eV. Each energy had a search for lower electronic states. rev-vdW-DF2's also tested for a magnet, and the other methods have spin only where it found one. In a bond or a structure the slab's atoms are marked (s) and the layer's (l), and z is from the slab's highest atom under the layer alone. Atoms count as bonded within 1.22 times the sum of their covalent radii plus 0.1 Å, and hollows of different stacking aren't told apart. Wavenumbers are with the slab held still, so by the reduced mass the stretch of a bond to one of its atoms is too low, by up to about half where that atom is much the lighter. The layer is held still too, so the stretch of a heavy atom's bond to one of its light atoms can be several times too low. The layer's copies are spectators, and whatever the equation names is added to them. Every structure has that same count, which stay whole on the slab but are arranged anew, and its energy is taken against the layer alone, as its own search arranged it, which needn't be the lowest way. What is added can squeeze the spectators into the rest of a small cell, which can cost more than on a wide face at this coverage. Only a metal atom that is added, bare or in a complex, may bond to spectators, and not if one of its ligands is their like. Any other bond to one counts as another species, and so as another step. Whether such a layer would form, or last at a process's temperature, isn't tested here. Each reactant and product is at its lowest found, in a cell of its own with the whole layer.", "the_layer_alone_in_rev-vdW-DF2": {"copies_by_their_bonds": {"C to 3 Ru": 7, "C to 1 Ru": 3}}, "search": "The learned potential PET-MAD began 18 scans and 40 guesses with the bonds half made, tried tops in 112 further arrangements of the spectators, and refined the lowest. DFT tried 3 of its lowest paths, and a lower one may exist. Moves between sites, of the spectators too, are taken to be faster than the step.", "known_errors": ["Against 15 barriers of small molecules on Ru, Rh, Ir and NiAl, derived from measurements (three are those of functionals that match molecular beams, one of them RPBE), the mean absolute error was 0.41 eV (46% of the mean size) in rev-vdW-DF2, 0.50 (55%) in r²SCAN+rVV10, 0.35 (39%) in optB88-vdW and 0.16 (18%) in RPBE. On average rev-vdW-DF2 put the 7 from the gas 0.56 eV (77%) too low, the 5 splittings on the surface 0.29 eV (31%) too low and the 3 recombinations 0.28 eV (22%) too high. In rev-vdW-DF2, 29 differences between them of over 0.2 eV (0.87 on average) were 58% off, and 86% had the right sign. So rev-vdW-DF2 missed our pass mark (0.2 eV and 25%, with differences under 50% off and 85% right in sign). RPBE met it. Trends between faces are barely tested. No measured case had a halogen, a precursor or a large ligand, or was on Mo or a silicide.", "That check is of clean faces. Among spectators only two values were checked, water's binding among O on Ru and CO's barrier to burning among O on Rh (with 0.44 of a layer, against the measured 0.5), and the mean absolute error was 0.18 eV (20% of the mean size) in rev-vdW-DF2, 0.33 (37%) in r²SCAN+rVV10, 0.18 (21%) in optB88-vdW and 0.27 (30%) in RPBE. These are too few for a pass.", "A lower arrangement may exist. A fragment that is no step's reactant has seldom had such a start.", "Of 161 random states and tops on covered faces, a search twice as long from another seed found one lower by over 0.1 eV for 29 (18%), by 1.12 eV at most, and only a higher one for 25. It found one for 1 of the 2 that had none.", "In 14 random cases with no spin in the narrower cells, VASP's r²SCAN+rVV10 gave the saddles' heights over their two ends within 0.008 eV of this program's on average (1.0% of their mean size), and 0.04 eV at worst."], "outcome": "The top is a saddle that was converged on DFT's forces, with a negative curvature along its mode. DFT relaxations from its two sides gave the structures before and after it. Those could stop at 0.05 eV/Å, so either may be a shelf and no true minimum.", "top_above_the_reactants_eV": {"covered": {"rev-vdW-DF2": 1.08, "r²SCAN+rVV10": 1.13, "optB88-vdW": 1.11, "RPBE": 1.24, "range": "0.16 eV, 14% of their mean size (0.05 eV without RPBE)"}, "clean": {"rev-vdW-DF2": 0.72, "r²SCAN+rVV10": 0.77, "optB88-vdW": 0.77, "RPBE": 0.85}}, "top_above_the_free_molecule_eV": {"covered": {"rev-vdW-DF2": -0.02, "r²SCAN+rVV10": -0.13, "optB88-vdW": -0.07, "RPBE": 1.42, "range": "1.55 eV, 378% of their mean size (0.11 eV without RPBE)", "signs": "differ, but only by RPBE's"}, "clean": {"rev-vdW-DF2": -0.12, "r²SCAN+rVV10": -0.25, "optB88-vdW": -0.11, "RPBE": 0.83}}, "top_above_the_products_eV": {"covered": {"rev-vdW-DF2": 1.4, "r²SCAN+rVV10": 1.54, "optB88-vdW": 1.41, "RPBE": 1.1, "range": "0.44 eV, 32% of their mean size (0.14 eV without RPBE)"}, "clean": {"rev-vdW-DF2": 1.47, "r²SCAN+rVV10": 1.6, "optB88-vdW": 1.47, "RPBE": 1.39}}, "reaction_energy_eV": {"covered": {"rev-vdW-DF2": -0.33, "r²SCAN+rVV10": -0.41, "optB88-vdW": -0.3, "RPBE": 0.14, "range": "0.55 eV, 186% of their mean size (0.11 eV without RPBE)", "signs": "differ, but only by RPBE's"}, "clean": {"rev-vdW-DF2": -0.75, "r²SCAN+rVV10": -0.83, "optB88-vdW": -0.7, "RPBE": -0.54}}, "rise_of_the_top_from_the_clean_face_eV": {"rev-vdW-DF2": 0.1, "r²SCAN+rVV10": 0.11, "optB88-vdW": 0.04, "RPBE": 0.59, "range": "0.55 eV, 262% of their mean size (0.07 eV without RPBE)", "signs": "agree"}, "rates": {"about": "By transition-state theory, at kT/h over the highest in free energy of the top and the two sides, with no tunnelling, diffusion or count of equivalent paths. Where two fragments meet, a constant is per site, and is to be multiplied by both coverages. The adsorbate's atoms vibrate harmonically on a rigid slab, with imaginary modes and those under 50 cm⁻¹ raised to that, which understates the entropy of what is loosely bound. They leave out the layer's own vibrations and the entropy of its arrangements.", "°C": [200, 300, 400], "forward": {"rev-vdW-DF2_zero_point_change_to_the_top_eV": -0.23, "rev-vdW-DF2_prefactor_over_the_top_at_300_°C_per_s": "6.7e+12", "log10_rate_constant_per_s": {"rev-vdW-DF2": [3.7, 5.4, 6.5], "r²SCAN+rVV10": [3.1, 4.9, 6.1], "optB88-vdW": [3.3, 5.1, 6.3], "RPBE": [2.0, 3.9, 5.3], "range": [1.7, 1.5, 1.2], "range_without_RPBE": [0.6, 0.5, 0.4]}}, "backward": {"rev-vdW-DF2_zero_point_change_to_the_top_eV": -0.07, "rev-vdW-DF2_prefactor_over_the_top_at_300_°C_per_s": "1.8e+13", "log10_rate_constant_per_s": {"rev-vdW-DF2": [-1.1, 1.5, 3.3], "r²SCAN+rVV10": [-2.5, 0.3, 2.3], "optB88-vdW": [-1.2, 1.4, 3.3], "RPBE": [2.2, 4.2, 5.6], "range": [4.7, 3.9, 3.3], "range_without_RPBE": [1.4, 1.2, 1.0]}}, "from_the_gas": {"about": "Of an ideal gas that is trapped at every collision, and then either leaves or takes this step, on 15 sites a nm². It assumes a free way to where the path begins, which may be a ready hole in the layer, so the real chance may be orders of magnitude lower.", "collisions_per_site_and_s_at_10_Pa": [12000.0, 11000.0, 10000.0], "log10_chance_per_collision_if_the_way_in_is_free": {"rev-vdW-DF2": [-3.1, -3.3, -3.3], "r²SCAN+rVV10": [-1.9, -2.3, -2.5], "optB88-vdW": [-2.6, -2.8, -2.9], "RPBE": [-18.4, -15.9, -14.1], "range": [16.5, 13.6, 11.6], "range_without_RPBE": [1.2, 1.0, 0.8]}}}, "in_rev-vdW-DF2": {"apart": {"CH3CH2OH*": "O to 1 Ru", "CH3CH2O*": "O to 3 Ru", "H*": "H to 3 Ru"}, "along_the_path": {"before": {"eV_against_the_top_on_the_structures_mesh": -0.7, "parting_O8–H9_Å": 0.98, "bonded": "no bond to the slab"}, "top": {"eV_against_the_top_on_the_structures_mesh": 0.0, "parting_O8–H9_Å": 1.38, "bonded": "O to 2 Ru; H to 1 Ru"}, "after": {"eV_against_the_top_on_the_structures_mesh": -0.91, "parting_O8–H9_Å": 2.88, "bonded": "O to 3 Ru; H to 1 Ru"}}, "at_the_top": {"bonds_to_the_slab_Å": {"O8–Ru(s)": [2.2, 2.2], "H9–Ru(s)": [1.76]}, "own_bonds_Å": {"C1–H2": 1.1, "C1–H3": 1.1, "C1–H4": 1.1, "C1–C5": 1.51, "C5–H6": 1.1, "C5–H7": 1.1, "C5–O8": 1.48}, "bader_charge_e": -0.12, "bader_charges_e": {"C1": 0.02, "H2": 0.04, "H3": 0.03, "H4": 0.04, "C5": 0.39, "H6": 0.06, "H7": 0.06, "O8": -0.95, "H9": 0.18}, "work_function_eV": {"the_layer_alone": 6.91, "with_it": 6.31}, "wavenumbers_cm-1": "1117i 82 141 167 174 211 228 348 448 581 773 785 950 1051 1091 1100 1249 1323 1359 1417 1433 1443 2960 2989 3026 3036 3059", "to_the_nearest_spectators_Å": ["H2–O(l) 2.41", "H4–O(l) 2.41", "H7–O(l) 2.46"], "structure_Å": "C1 0.00 0.00 3.95; H2 0.90 0.59 3.75; H3 -0.01 -0.25 5.02; H4 -0.90 0.60 3.74; C5 0.00 -1.29 3.16; H6 0.89 -1.89 3.36; H7 -0.90 -1.89 3.36; O8 0.00 -1.02 1.70; H9 -0.01 0.31 1.33; Ru(s) -1.32 -1.07 -0.06; Ru(s) 1.31 -1.07 -0.06; Ru(s) 0.00 1.30 -0.13; O(l) 2.81 -0.33 2.61; O(l) -2.81 -0.32 2.61; O(l) -2.75 -3.47 2.98"}}, "notes": ["In RPBE the reactant lies above the free molecule at this structure, so barriers and rates from that state mean little there."], "doubts": ["The barrier to getting through the layer from the gas has no estimate here, and may be what limits this step."], "run_times": ["a search for a fragment's layers with the learned potential PET-MAD (104 atoms): 2,716 s on 16 vCPUs (AMD EPYC).", "anneals by molecular dynamics, and relaxations with a learned potential, and not DFT (84 atoms): 67 s on one shared H100.", "relaxations with a learned potential, and not DFT (84 atoms): 2 s on one shared H100.", "rev-vdW-DF2 relaxation of a slab in our DFT code, 4 runs (84 atoms): 60 to 220 s each on 16 vCPUs (AMD EPYC, Intel Xeon).", "rev-vdW-DF2 single point on a slab in our DFT code, with a search for lower electronic states, 4 runs (84 to 93 atoms): 28 to 347 s each on 16 vCPUs (AMD EPYC).", "a search for a fragment's poses with the learned potential PET-MAD (73 atoms): 153 s on 16 vCPUs (AMD EPYC).", "a search for a step's saddles with the learned potential PET-MAD, 2 runs (73 to 93 atoms): 774 to 1,313 s each on 16 vCPUs (AMD EPYC).", "a search for a fragment's poses among spectators with the learned potential PET-MAD (93 atoms): 685 s on 16 vCPUs (Intel Xeon).", "rev-vdW-DF2 search for a saddle and its ends in our DFT code, with the learned potential PET-MAD choosing the steps (93 atoms): 1,630 s on 16 vCPUs (AMD EPYC).", "r²SCAN+rVV10 single point on a slab in our DFT code, with a search for lower electronic states, 2 runs (84 to 93 atoms): 252 to 264 s each on 16 vCPUs (Intel Xeon).", "optB88-vdW single point on a slab in our DFT code, with a search for lower electronic states, 2 runs (84 to 93 atoms): 58 to 328 s each on 16 vCPUs (AMD EPYC, Intel Xeon).", "RPBE single point on a slab in our DFT code, with a search for lower electronic states, 2 runs (84 to 93 atoms): 48 to 95 s each on 16 vCPUs (AMD EPYC, Intel Xeon).", "rev-vdW-DF2 force constants of an adsorbate by finite differences in our DFT code, 2 runs (93 atoms): 324 to 494 s each on 16 vCPUs (AMD EPYC)."]}